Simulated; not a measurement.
{"formula": "Sr2CePaO6", "space_group": "P2_1/c", "property": "refractive index and optical absorption", "method": {"name": "r²SCAN by independent particles, moved to HSE06's gap, without excitons, local fields, phonons or spin–orbit coupling", "program": "dft", "known_error": "We have no test on magnets, and in our tests on 54 other crystals with direct gaps over 1.2 eV, it missed the refractive index measured below the gap by 3% on average."}, "notes": ["Spin–orbit coupling, which is left out, splits a partly filled f shell, and may change the gap and this spectrum markedly.", "The onsets share the error of HSE06's gap. We have no test on such magnets, and in our tests on 44 magnetic insulators of 3d metals HSE06 missed the measured gap by 0.7 eV on average.", "Coordinates of k are in the reciprocal axes of the conventional cell.", "The remaining notes are on the crystal's structure and ground state.", "Few compounds of Pa have been made, so a missing competing phase is likelier than usual.", "r²SCAN leaves the 4f electron of trivalent Ce at the Fermi level, which can make an insulator a metal. A partly filled 4f shell has several states in r²SCAN, and a calculation can end in one that is up to 0.1 eV per atom above the lowest.", "Beside the open 4f shell of trivalent Ce, Eu or Yb, the gap in r²SCAN usually opens at the 4f levels, and was 4 to 8 times too narrow in our tests on five oxides.", "r²SCAN can choose the wrong magnetic order, or give one to a crystal that really has none."], "caution": "Some of these results are doubtful; see the notes after them.", "structure": {"cell": {"a": 6.049, "b": 6.233, "c": 10.566, "beta": 124.81}, "sites": [["Sr", "4e", 0.2334, 0.048, 0.7474], ["Ce", "2a", 0, 0, 0], ["Pa", "2d", 0.5, 0, 0.5], ["O", "4e", 0.1526, 0.1881, 0.4436], ["O", "4e", 0.2456, 0.7126, 0.4326], ["O", "4e", 0.3772, 0.0529, 0.2625]], "relaxed_in": "r²SCAN", "starting_structure": "a calculated one from the Alexandria database"}, "values": {"refractive_index_at_long_wavelengths": 1.86, "electronic_permittivity": 3.48, "refractive_index_at_589_nm": 1.89, "birefringence_at_long_wavelengths": 0.012, "birefringence_at_589_nm": 0.007, "abbe_number": 31, "onset_of_direct_absorption_at_1_per_μm_eV": 2.98, "onset_above_band_gap_eV": 0.0, "onset_of_direct_absorption_at_10_per_μm_eV": 3.04, "direct_absorption_at_589_nm_per_μm": 0, "efficiency_of_an_ideal_solar_cell_0.5_μm_thick_by_direct_absorption_percent": 2.6}, "ground_state": {"method": "r²SCAN", "program": "dft", "energy_above_hull_meV_per_atom": 0, "magnetic_order": "ferromagnetic", "kind_of_order_is_decided_in_this_method": false}, "notes_on_the_results": {"notes": ["Every transition is moved up by 2.64 eV, which makes the least direct gap 2.98 eV, as in HSE06. That is also its band gap, to within 0.02 eV.", "The transition across r²SCAN's least direct gap, at the zone-boundary point k = (0.5, 0, 0), is forbidden or nearly so: its Kane energy 2|p|²/m is under 0.01 eV. No transition at that point up to 3.0 eV higher has a mean Kane energy of 1 eV. But absorption is strong just above that gap, so the transition across the least direct gap doesn't describe the edge.", "The polarisations' onsets lie close together: their spread, from where one reaches 1 per μm to where all do, is 0.03 eV.", "Up to 10 eV, the mean ε₂, smoothed by 0.1 eV, has peaks of 0.19 at 3.6 eV, 0.18 at 5.4 eV and 3.7 at 8.0 eV.", "Sunlight (AM1.5G) offers 2.0 mA/cm² above the band gap of 2.97 eV, of which a film 500 nm thick on a mirror, with no reflection at its front, absorbs 1.0. With only the radiative loss of a perfect absorber with that gap, a film's efficiency would be 2.6%. That is as uncertain as the absorption near the edge.", "The shift exceeds the gap that it corrects, so the strength of the absorption near the edge is uncertain. Where that absorption is strong, the index is uncertain too, even at long wavelengths. In a magnet one shift for all transitions is crude, and those within an ion's own shell, which colour many such crystals, are missing. With Pa, spin–orbit coupling could lower the edge by anything from almost nothing to about 1.2 eV, and no value from this spectrum is corrected for that. If p, d or f levels of Pa form a band edge, spin–orbit coupling mixes them, which can brighten a weak or forbidden transition, though not one that parity forbids. r²SCAN misplaces the f levels of Ce and Pa, so the transitions from or to them are unreliable.", "The remaining notes are on the crystal's structure and ground state.", "The magnetic order is undecided, since the lowest states are too close to rank with confidence."]}, "run_times": {"this_property": ["HSE06 single point with band energies (20 atoms, 24 k-points, bands at 4 k-points, spin-polarised): 9.8 min on 16 vCPUs (Intel Xeon).", "r²SCAN single point with independent-particle optics, 2 runs (20 atoms, 120 k-points, spin-polarised): 66 s (1 k-point for the optics, 92 empty bands) and 22 min (135 empty bands, k·p interpolation between the k-points) on 16 vCPUs.", "Together these used 8.8 vCPU-hours."]}}